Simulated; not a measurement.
{"property": "segregation of a dopant, solute or vacancy to a planar fault", "host": "Cu", "host_structure": "fcc", "fault": "intrinsic stacking fault on (1 1 1)", "guest": "In on a site of Cu", "series": ["Guests on sites of Cu at the intrinsic stacking fault on (1 1 1) in fcc Cu"], "definition": "A segregation energy is that of the cell with the guest at a site, less that with it at the reference, 11.4 Å from the fault's middle. A negative one means that the fault binds the guest.", "method": "r²SCAN in our DFT code, with plane waves and PAW, in a fixed periodic cell of 132 sites, in which the faults lie 23 Å apart and the guest 8.8 Å from its images. The learned potential PET-MAD, which knows no charge, relaxed 15 starts, with the guest or its neighbours pushed off each site. r²SCAN relaxed every atom, from each ideal site, keeping each start's symmetry. The plane waves faded out smoothly about a cutoff of 450 eV, with Gaussian smearing of 0.2 eV, and energies are taken to zero width. It was relaxed on 4×4×1 k-points, and its energy is on 7×7×2. Our DFT code's search for lower electronic states ran on each final structure, on the coarser mesh, and included magnetic ones. PBEsol and RPBE repeated the main sites as single points on r²SCAN's structures, at 360 and 360 eV. The structures were scaled by 0.997 for PBEsol and 1.027 for RPBE, which brings the pure host to that functional's own volume. As one of a random few per cent, r²SCAN's single points were repeated in VASP 6.6.1, at 520 eV and from our DFT code's moments, on the coarser mesh and with our DFT code's change to the finer one added. There is no spin–orbit coupling, and no vibration or temperature. Neighbours are listed out to 3.08 Å, or to 1.22 times the nearest one's distance if that is more.", "known_errors": "No segregation energy has been checked directly. The changes that they imply in an intrinsic fault's energy missed their check against four measured alloys of Cu and Ag, with 5 to 10% of solute: all fell, as measured, but the median error was 75% (8 mJ/m²), and the three of Cu fell too far. Wider or longer cells, or denser k-meshes, moved the energies of ten substitutional solutes in nonmagnetic elemental metals by 0.005 eV (5%) on average, and at most by 0.02. Larger cells weren't tried in compounds. A search with three times the starts and no symmetry changed one of 13 cases drawn at random, none of them an interstitial, by over 0.01 eV. That was Ni in TiN, by 0.06, which can leave its site in several directions. A metal's expansion is an estimate, corrected by the finer mesh's stress and a guessed stiffness, and can differ by 0.05 Å from its relaxed structure's.", "segregation_energy_on_the_site_nearest_the_fault's_middle_eV": {"r2SCAN": -0.068, "PBEsol": -0.073, "RPBE": -0.052, "r2SCAN in VASP": -0.069}, "agreement": "The methods agree on the sign. They span 0.021, or 32% of their mean size.", "sites": [{"height_ang": -1.04, "segregation_energy_eV": {"r2SCAN": -0.068, "PBEsol": -0.073, "RPBE": -0.052, "r2SCAN in VASP": -0.069}, "r2SCAN": {"without_the_guest": {"stacking": "hexagonal", "neighbours_ang": "9 Cu at 2.529, 3 Cu at 2.535", "bader_charge_e": 0.0}, "neighbours_ang": "6 Cu at 2.603, 6 Cu at 2.625", "move_off_the_site_ang": 0.0, "bader_charge_e": 0.42, "segregation_on_the_coarser_mesh_eV": -0.061}}, {"height_ang": -3.1, "segregation_energy_eV": {"r2SCAN": -0.023, "PBEsol": -0.026, "RPBE": -0.017, "r2SCAN in VASP": -0.021}, "r2SCAN": {"without_the_guest": {"stacking": "cubic", "neighbours_ang": "12 Cu at 2.528", "bader_charge_e": 0.0}, "neighbours_ang": "6 Cu at 2.603, 6 Cu at 2.623", "move_off_the_site_ang": 0.0, "bader_charge_e": 0.42, "segregation_on_the_coarser_mesh_eV": -0.027}}, {"height_ang": -5.17, "segregation_energy_eV": {"r2SCAN": 0.001}, "r2SCAN": {"without_the_guest": {"stacking": "cubic", "neighbours_ang": "12 Cu at 2.528", "bader_charge_e": 0.0}, "neighbours_ang": "6 Cu at 2.602, 6 Cu at 2.623", "move_off_the_site_ang": 0.0, "bader_charge_e": 0.42, "segregation_on_the_coarser_mesh_eV": -0.007}}, {"height_ang": -9.3, "segregation_energy_eV": {"r2SCAN": 0.001}, "r2SCAN": {"without_the_guest": {"stacking": "cubic", "neighbours_ang": "12 Cu at 2.528", "bader_charge_e": 0.0}, "neighbours_ang": "6 Cu at 2.603, 6 Cu at 2.623", "move_off_the_site_ang": 0.0, "bader_charge_e": 0.42, "segregation_on_the_coarser_mesh_eV": 0.0}}, {"height_ang": 11.36, "role": "the reference", "stands_at_eV": 0.0, "r2SCAN": {"without_the_guest": {"stacking": "cubic", "neighbours_ang": "12 Cu at 2.528", "bader_charge_e": 0.0}, "neighbours_ang": "6 Cu at 2.603, 6 Cu at 2.624", "move_off_the_site_ang": 0.0, "bader_charge_e": 0.42}}], "change_in_the_fault's_energy_for_each_percent_of_those_sites_mJ_per_m2": {"about": "It's an estimate for dilute guests spread at random, with no segregation. One part sums the energies on the 6 atomic planes of Cu nearest the fault, and is uncertain by about 0.9, from the reference alone. The other is from the fault's own stress, as each per cent changes the lattice by +0.286%, taken as alike along all axes.", "r2SCAN": -4.3, "its_parts": {"from_the_sites": -5.2, "from_the_lattice": 0.9}}, "relaxation_volume_at_the_reference_from_the_cell's_pressure_r2SCAN_ang3": 9.8, "clean_fault_r2SCAN": {"energy_mJ_per_m2": 50.4, "expansion_along_the_normal_ang": 0.01, "volume_for_each_site_ang3": 11.43}, "perfect_crystal_r2SCAN": {"space_group": "Fm-3m (225)", "unstrained_cell_to_which_the_indices_refer": {"a_ang": 3.576, "b_ang": 3.576, "c_ang": 3.576, "alpha": 90.0, "beta": 90.0, "gamma": 90.0}, "bulk_modulus_at_fixed_shape_and_sites_GPa": 162}, "structures_r2SCAN": {"about": "The atoms are those nearest the guest, in Å from it, with z along the fault's normal.", "cell_ang": [[7.585, -4.379, 0.0], [0.0, 8.759, 0.0], [0.0, 0.0, 22.719]], "at_a_height_of_-1.04_ang": ["In 0.000 0.000 0.000", "Cu 1.309 2.250 -0.001", "Cu 2.603 0.008 -0.001", "Cu -1.294 -2.259 -0.001", "Cu 1.294 -2.259 -0.001", "Cu -2.603 0.008 -0.001", "Cu -1.309 2.250 -0.001", "Cu 1.305 0.753 -2.150", "Cu 1.305 0.753 2.150", "Cu 0.000 -1.507 -2.150", "Cu 0.000 -1.507 2.150", "Cu -1.305 0.753 -2.150", "Cu -1.305 0.753 2.150", "Cu -2.520 -1.455 -2.080", "Cu 2.520 -1.455 -2.080", "Cu 0.000 2.910 -2.080", "Cu -2.521 -1.456 2.086", "Cu 2.521 -1.456 2.086", "Cu 0.000 2.911 2.086", "Cu 0.000 0.000 4.174", "Cu -3.787 -2.187 0.000", "Cu 0.000 4.373 0.000", "Cu 3.787 -2.187 0.000", "Cu 1.262 -3.669 -2.086", "Cu -2.547 2.928 -2.086", "Cu 1.264 -3.668 2.092", "Cu -2.544 2.929 2.092", "Cu -1.265 -0.730 -4.171", "Cu 0.000 1.460 -4.171", "Cu 1.265 -0.730 -4.171"], "at_the_reference": ["In 0.000 0.000 0.000", "Cu 1.301 2.254 0.000", "Cu 2.603 0.000 0.000", "Cu -1.301 -2.254 0.000", "Cu 1.301 -2.254 0.000", "Cu -2.603 0.000 0.000", "Cu -1.301 2.254 0.000", "Cu 1.305 0.753 -2.148", "Cu -1.305 -0.753 2.148", "Cu 1.305 -0.753 2.148", "Cu 0.000 -1.507 -2.148", "Cu 0.000 1.507 2.148", "Cu -1.305 0.753 -2.148", "Cu 2.521 1.456 2.079", "Cu -2.521 -1.456 -2.079", "Cu 0.000 -2.911 2.079", "Cu 2.521 -1.456 -2.079", "Cu -2.521 1.456 2.079", "Cu 0.000 2.911 -2.079", "Cu 3.793 2.190 0.000", "Cu 0.000 4.379 0.000", "Cu 3.793 -2.190 0.000", "Cu 2.546 -2.927 2.082", "Cu 1.262 -3.668 -2.082", "Cu -1.262 3.668 2.082", "Cu -2.546 2.927 -2.082", "Cu 1.265 0.730 4.170", "Cu -1.265 -0.730 -4.170", "Cu 0.000 -1.460 4.170", "Cu 1.265 -0.730 -4.170"]}, "run_times": ["r²SCAN relaxation of the perfect crystal, in our DFT code (1 atoms): 12 s on 8 vCPUs (AMD EPYC).", "r²SCAN relaxation of a fault, with single points of it and of the perfect crystal, in our DFT code (11 atoms): 221 s on 16 vCPUs (AMD EPYC).", "a search of a guest's sites and forms on the learned potential PET-MAD (132 atoms): 53 s on 16 vCPUs (Intel Xeon).", "r²SCAN runs of the wide cell without a guest, in our DFT code, 2 runs (132 atoms): 42 to 160 s each on 16 vCPUs (AMD EPYC).", "r²SCAN relaxation and single point of a guest at one site, in our DFT code, 5 runs (132 atoms): 706 to 1,099 s each on 16 vCPUs (AMD EPYC).", "PBEsol search for the perfect crystal's volume, in our DFT code (1 atoms): 4 s on 8 vCPUs (AMD EPYC).", "PBEsol single points on r²SCAN's structures, in our DFT code, 3 runs (132 atoms): 287 to 341 s each on 16 vCPUs (AMD EPYC).", "RPBE search for the perfect crystal's volume, in our DFT code (1 atoms): 6 s on 8 vCPUs (AMD EPYC).", "RPBE single points on r²SCAN's structures, in our DFT code, 3 runs (132 atoms): 205 to 517 s each on 16 vCPUs (AMD EPYC)."]}